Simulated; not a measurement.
{"material": "amorphous Si₆₉Ba₃₁ oxynitride with 50% N", "nominal_atomic_percent": {"Ba": 13.18, "N": 28.74, "O": 28.74, "Si": 29.34}, "how_its_cells_were_made": "The learned potential PET-MAD-S 1.6 cooled 6 melts of about 100 atoms (starting temperature 3800 to 4200 K) at 84 to 93 K/ps, with its pressure corrected to DFT's, to 45% of their starting temperature, and then to 300 K in a few ps. VASP, in r²SCAN+rVV10 without spin, then relaxed each glass's atoms and volume at 0 K. Springs kept the hot anions from pairing. So fast a quench leaves more disorder than a real glass has, and the composition may really crystallise or unmix.", "cells": 6, "density": {"method": "The volume that VASP's r²SCAN+rVV10 gave after the learned potential's quench.", "known_error": "It was 4% from the measured density (root mean square) in 45 oxide glasses and dense films.", "g_per_cm3": 3.86}, "thermal_conductivity": {"method": "Calculated by the harmonic theory of Allen and Feldman, in r²SCAN+rVV10 without spin, by our plane-wave PAW DFT code. That relaxed each cell's atoms again at its volume, to 0.003 eV/Å, and found its force constants by perturbation theory, at 500 eV and Γ. They were interpolated to 4×4×4 wavevectors, with the long-ranged forces of the Born charges. A mode's diffusivity sums its couplings to the others by the heat flux, and we gave that sum's delta function a Gaussian's standard deviation of 1.4 meV, which is four spacings of the lower half of the modes. The modes have Bose–Einstein statistics, and the structure is frozen at every temperature. Anharmonicity, the long free paths of sound waves, any electrons' heat and a film's interfaces are left out.", "known_error": "It usually reads low, and it failed its check on films. For about 55 bulk oxide glasses at room temperature, it gave a median 0.8 of the measured value, and 0.65 to 1.1 for eight in ten. About a quarter of those were measured as diffusivities, which we multiplied by our own heat capacities. For 19 oxide and nitride films the median was 0.8 too, but that range was 0.5 to 1.6, and it predicted the changes between one laboratory's films no better than assuming none. In–Zn and In–Ga–Zn oxides read 0.45 to 0.75, and no oxide of Hf or Zr could be checked. Other temperatures are nearly unchecked, and the cold values can be much lower still, as Si₃N₄'s was at 100 K.", "numerical_tests": "In tests on three to fourteen oxide cells each, other k-points, a higher cutoff or HSE06 moved the value at 300 K by under 2%. Twice the atoms moved Al₂O₃'s by 2%, and SiO₂'s by −1 ± 8%. VASP's force constants, with our own sum, agreed within 3% in two cells.", "cautions": ["Some of these results are doubtful; see the notes after them."], "at_300_k_w_per_m_k": 0.623, "its_standard_error_over_the_cells": 0.02, "by_cell_at_300_k_w_per_m_k": {"1": 0.591, "2": 0.587, "3": 0.613, "4": 0.627, "5": 0.605, "6": 0.716}, "thermal_diffusivity_at_300_k_mm2_per_s": 0.35, "by_temperature_w_per_m_k": {"100 K": 0.301, "150 K": 0.421, "200 K": 0.509, "250 K": 0.574, "300 K": 0.623, "400 K": 0.69, "500 K": 0.731, "600 K": 0.757}, "notes_on_the_results": {"cautions": ["In cell 5, some interpolated modes away from Γ are imaginary, and are left out."]}}, "minimum_thermal_conductivity": {"method": "Cahill and Pohl's formula, for comparison, with the speeds of sound from Voigt's averages of VASP's r²SCAN+rVV10 elastic constants. For those a learned potential proposed how the ions follow a strain.", "known_error": "For about 75 oxides and nitrides, the value at 300 K was a median 1.0 times the measured one, and 0.7 to 1.6 for eight in ten. Such cells' Young's moduli average about a fifth under the measured ones, so the speeds are probably a tenth low.", "longitudinal_and_transverse_speeds_km_per_s": [5.46, 3.04], "at_300_k_w_per_m_k": 0.93, "at_high_temperature_w_per_m_k": 1.1}, "thermodynamics": {"method": "Our harmonic sums over the same r²SCAN+rVV10 modes of our DFT code, at constant volume.", "known_error": "They weren't checked against measurements. They leave out anharmonicity, expansion, the glass transition and the configurational entropy.", "heat_capacity_j_per_g_k": {"100 K": 0.189, "150 K": 0.276, "200 K": 0.349, "250 K": 0.41, "300 K": 0.46, "400 K": 0.535, "500 K": 0.584, "600 K": 0.617}, "vibrational_entropy_at_300_k_j_per_k_and_mole_of_atoms": 17.3, "zero_point_energy_mev_per_atom": 91.1}, "vibrations": {"method": "Our sums over the same harmonic r²SCAN+rVV10 modes and Allen–Feldman diffusivities of our DFT code, with the cells pooled. A participation ratio is 1 where all atoms share a mode's energy equally.", "known_error": "They weren't checked against measurements. In four cells of various glasses, VASP's wavenumbers agreed within about 5 cm⁻¹ (root mean square). So small a cell describes the lowest band poorly, and overstates a localised mode's participation ratio.", "columns": ["per cent of the modes", "their mean diffusivity in mm²/s", "per cent of the conductivity at 300 K", "their mean participation ratio at Γ", "per cent of the infrared intensity at Γ, by the Born charges of every cell"], "by_wavenumber_per_cm": {"0 to 100": [11.1, 0.437, 21.2, 0.11, 1.1], "100 to 200": [12.7, 0.406, 21.9, 0.33, 3.5], "200 to 300": [11.4, 0.403, 18.0, 0.41, 2.1], "300 to 400": [12.0, 0.377, 16.0, 0.42, 3.7], "400 to 500": [11.5, 0.331, 11.6, 0.41, 8.2], "500 to 600": [6.3, 0.228, 3.7, 0.33, 4.5], "600 to 700": [6.1, 0.203, 2.6, 0.27, 5.2], "700 to 800": [6.5, 0.147, 1.6, 0.23, 10.5], "800 to 900": [6.4, 0.14, 1.2, 0.17, 19.6], "900 to 1000": [6.7, 0.178, 1.2, 0.15, 21.0], "1000 to 1100": [5.7, 0.183, 0.8, 0.12, 13.1], "1100 to 1200": [3.0, 0.148, 0.3, 0.07, 6.4], "1200 to 1300": [0.5, 0.051, 0.0, 0.03, 1.3]}}, "dielectric_response": {"method": "Perturbation theory in r²SCAN+rVV10 by our DFT code, on a shifted 2×2×2 mesh, with the ions' part from the harmonic modes at Γ. One soft mode can dominate that part in a cell, so these are medians over every cell.", "known_error": "These weren't themselves checked against measurements. In 356 oxide cells both constants were a median 2% above those of a method in VASP, whose static constant erred by about 25% against measured oxides. That one was 1.6 to 1.8 times too high for five of nine films with much La or Zr, and only 0.4 to 0.6 of the four highest measured constants, those of Nb₂O₅, SrTa₂O₆, LaLuO₃ and a bismuth borate.", "electronic_dielectric_constant": 3.35, "static_dielectric_constant": 10.5, "mean_born_charges_e": {"Ba": 2.67, "N": -2.3, "O": -2.0, "Si": 3.01}}, "run_times": ["r²SCAN+rVV10 relaxation, perturbation theory with a field and Allen–Feldman sums in our DFT code, 6 runs (99 to 103 atoms): 412 to 557 s each on 16 vCPUs (AMD EPYC, Intel Xeon)."]}